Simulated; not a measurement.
{"fragment": "CH3N(CH3)CHC(CH3)O", "formula": "C5H10NO", "face": "η₂-CuAl(001)", "about": "Part of a network of reactions for the thermal atomic layer deposition of CuAl on itself. The slab was cut from the crystal at rev-vdW-DF2's lattice (a = 12.064, b = 4.085, c = 6.914 Å), and is 11.3 Å thick, with its lowest 70% of atoms held and Al and Cu outermost. That cell is monoclinic, with β = 124.9°. In rev-vdW-DF2 it had the lowest surface energy of 43 endings of 6 low-index faces that aren't polar, each in its smallest cell, at chemical potentials midway between those of the film's equilibria with its two neighbouring solids. In rev-vdW-DF2's tests of this slab with Cl, CO and an adatom, a finer k-mesh than the energies' moved an energy of adsorption by up to 0.02 eV (1.6%), a wider cell (where the site was the same) by 0.01 eV (1.1%), and more held layers by 0.05 eV (3.6%), where the percentages are of those energies' mean size. The film is taken to be this form of the crystal, though it may grow in another, or be amorphous.", "method": "Plane-wave PAW DFT. rev-vdW-DF2 made the structures and vibrations, from starts that learned potentials proposed, and r²SCAN+rVV10, optB88-vdW and RPBE are single points on those structures. optB88-vdW is close kin to rev-vdW-DF2, so their agreement shows little, and RPBE has no dispersion, so it binds large fragments too weakly. A star marks what is adsorbed. Each fragment is alone in its cell on a clean face, where a film that grows is crowded and rough. Energies are electronic, with no zero-point energy unless they say so. The slab is Al60Cu55, with its lowest 80 atoms held, in a cell of 1.23 nm² by 27.5 Å, with a dipole correction. Its k-mesh is 2×2 shifted for structures and 3×3 shifted for energies, which are extrapolated from a Gaussian smearing of 0.2 eV. Each energy had a search for lower electronic states. rev-vdW-DF2's also tested for a magnet, and the other methods have spin only where it found one. Free molecules and solids were relaxed in rev-vdW-DF2 too, in cells and meshes of their own, and each method has one cutoff for them and the slab. Atoms count as bonded within 1.22 times the sum of their covalent radii plus 0.1 Å, and hollows of different stacking aren't told apart. Wavenumbers are with the slab held still, so by the reduced mass the stretch of a bond to one of its atoms is too low, by up to about half where that atom is much the lighter.", "search": "The learned potential PET-MAD relaxed 112 starts, which were made by docking it at random sites. It then tried 96 changes to the lowest. Another learned potential relaxed 144 more starts. DFT relaxed 5 of the proposed structures.", "known_errors": ["Against 9 binding energies of H, O and small molecules on Ru, Rh and Ir, derived from measurements, the mean absolute error was 0.33 eV (29% of the mean size) in rev-vdW-DF2, 0.49 (43%) in r²SCAN+rVV10, 0.33 (29%) in optB88-vdW and 0.29 (25%) in RPBE. In rev-vdW-DF2, all of them were too strong. RPBE's error is mostly that of NH₃ and two alkanes, which it binds too weakly or not at all. In rev-vdW-DF2, 7 differences between them of over 0.2 eV (0.61 on average) were 25% off, and 100% had the right sign. So rev-vdW-DF2 missed our pass mark (0.2 eV and 25%, with differences under 50% off and 85% right in sign). Trends between faces are barely tested. No measured case had a halogen, a precursor or a large ligand, or was on Mo or a compound.", "A random 75 early fragments were searched again, about three times as hard and from another seed. In rev-vdW-DF2 that found a state over 0.1 eV lower (3% of a mean formation energy) in 6 of them, by at most 0.8 eV. The larger ones among them had had about 50 to 65 starts on PET-MAD, where later ones have 112."], "formation_energy_eV": {"reaction": "5 CH4(g) + H2O(g) + NH3(g) → CH3N(CH3)CHC(CH3)O* + 7.5 H2(g)", "rev-vdW-DF2": 3.07, "r²SCAN+rVV10": 3.6, "optB88-vdW": 2.84, "RPBE": 5.38, "range": "2.54 eV, 68% of their mean size (0.76 eV without RPBE)", "signs": "agree"}, "in_rev-vdW-DF2": {"bonded": "O to 1 Al; C to 1 Al; N to 1 Al", "bonds_to_the_slab_Å": {"O6–Al(s)": [1.84], "C7–Al(s)": [2.45], "N9–Al(s)": [2.16]}, "own_bonds_Å": {"C1–C5": 1.5, "C5–O6": 1.31, "C5–C7": 1.4, "C7–N9": 1.48, "N9–C10": 1.49, "N9–C14": 1.49}, "bader_charge_e": -1.0, "bader_charges_e": {"C1": 0.01, "C5": 0.7, "O6": -1.35, "C7": -0.04, "N9": -1.1, "C10": 0.27, "C14": 0.27}, "work_function_eV": {"clean": 4.09, "with_it": 3.19}, "largest_move_of_a_slab_atom_Å": 0.28, "poses_and_their_eV_above_it_on_the_structures_mesh": [["O to 1 Al; C to 1 Al; N to 1 Al", 0.0], ["O to 1 Al; N to 1 Al", 0.06], ["O to 1 Al; N to 1 Al", 0.15], ["O to 1 Al; N to 1 Al", 0.34]], "structure_Å": "C1 0.00 0.00 2.99; H2 0.95 0.52 3.16; H3 -0.50 -0.17 3.96; H4 -0.66 0.65 2.39; C5 0.17 -1.33 2.32; O6 -0.94 -1.91 1.92; C7 1.46 -1.86 2.19; H8 2.24 -1.27 2.69; N9 1.82 -3.29 2.12; C10 0.89 -4.12 2.95; H11 1.24 -5.16 2.94; H12 -0.12 -4.07 2.54; H13 0.89 -3.73 3.99; C14 3.19 -3.44 2.69; H15 3.19 -3.15 3.75; H16 3.51 -4.48 2.58; H17 3.88 -2.79 2.14; Al(s) -1.56 -2.27 0.23; Al(s) 1.70 -0.71 0.04; Al(s) 1.84 -4.20 0.16"}, "run_times": ["a search for a fragment's poses with the learned potential PET-MAD (132 atoms): 1,180 s on 16 vCPUs (AMD EPYC).", "relaxations with a learned potential, and not DFT (132 atoms): 34 s on one shared H100.", "rev-vdW-DF2 relaxation of a slab, 6 runs (115 to 132 atoms): 98 to 274 s each on 16 vCPUs (AMD EPYC, Intel Xeon).", "rev-vdW-DF2 single point on a slab, with a search for lower electronic states, 4 runs (115 to 132 atoms): 61 to 696 s each on 16 vCPUs (AMD EPYC, Intel Xeon).", "r²SCAN+rVV10 single point on a slab, with a search for lower electronic states, 2 runs (115 to 132 atoms): 171 to 386 s each on 16 vCPUs (AMD EPYC, Intel Xeon).", "optB88-vdW single point on a slab, with a search for lower electronic states, 2 runs (115 to 132 atoms): 151 to 266 s each on 16 vCPUs (Intel Xeon).", "RPBE single point on a slab, with a search for lower electronic states, 2 runs (115 to 132 atoms): 43 to 153 s each on 16 vCPUs (AMD EPYC, Intel Xeon).", "rev-vdW-DF2 force constants of an adsorbate by finite differences in the DFT code, 3 runs (132 atoms): 908 to 3,245 s each on 16 vCPUs (AMD EPYC, Intel Xeon)."]}